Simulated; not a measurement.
{"formula": "Hf6Fe5Zn", "space_group": "Immm", "property": "orbital make-up of the electronic states", "method": {"name": "r²SCAN, with Löwdin's projections of the states", "program": "our DFT code", "known_error": "In our tests on 61 crystals, our DFT code and VASP agreed within 0.05 eV on a centre and 1 point on a share nine times in ten, but another choice of orbitals often changes a share by 10 to 60% of itself, and typically moves a centre by 0.1 eV, or by 0.3 for an early metal's d and 0.7 for a metal's p."}, "notes": ["Our DFT code projects the states on free atoms' orbitals, made orthogonal by Löwdin's method, and our own script averages over energy, so counts and shares are approximate.", "A shell's centre is the mean energy of the middle 80% of its filled states, over all its element's atoms, and its marks are the means around their 10% and 90% points. Its count includes its share of the bonds, so a formally empty shell has one too.", "In our tests against measurement (in arXiv:1505.05245 and arXiv:2007.11150), r²SCAN put the d states of Zn and Cd 1.6 to 3.2 eV too high.", "Energies are from the Fermi level, and states are counted down to −12 eV, or −17 for Hf 5d and Zn 3d. A shell may have gaps between its marks, so its centre is a mean and needn't be a level. Weight in a distant band can pull a mark far out, and the centre too.", "Densities of states are of both spins, and are converged to about 5%, except beside narrow peaks and in dips. Those at the Fermi level are averaged over about 0.1 eV, so beside a steep edge they take in its tail.", "The rest of the states lies in shells that aren't named, such as most elements' outer s, or in no orbital, as between the atoms. Most metals' empty p shells aren't projected on, so their neighbours' counts and shares take in part of that weight.", "These states are calculated without spin–orbit coupling, which would split Hf 5d.", "The remaining notes are on the crystal's structure and ground state.", "r²SCAN puts the magnetic metals Cr, Fe and Co too low in energy beside many of their compounds, so one that has been made can seem unstable, most of all where that element is among its competing phases.", "r²SCAN can give a metal moments that are too large, or that the real one lacks, and can choose the wrong order."], "structure": {"cell": {"a": 4.501, "b": 6.288, "c": 13.494}, "sites": [["Hf", "4g", 0, 0.2414, 0], ["Hf", "8l", 0, 0.2538, 0.3302], ["Fe", "2b", 0, 0.5, 0.5], ["Fe", "4i", 0, 0, 0.1676], ["Fe", "4j", 0.5, 0, 0.336], ["Zn", "2c", 0.5, 0.5, 0]], "relaxed_in": "r²SCAN", "starting_structure": "a calculated one from the Alexandria database"}, "values": {"filled_shells": {"Hf 5d": {"electrons_per_atom": 3.2, "centre_eV": -2.27, "lower_mark_eV": -4.3, "upper_mark_eV": -0.7}, "Fe 3d": {"electrons_per_atom": 6.9, "centre_eV": -1.63, "lower_mark_eV": -3.0, "upper_mark_eV": -0.7}, "Zn 3d": {"electrons_per_atom": 9.9, "centre_eV": -7.59, "lower_mark_eV": -7.6, "upper_mark_eV": -7.5}}, "states_at_the_fermi_level_per_eV_per_atom": 0.52, "mean_states_per_eV_per_atom_in_ranges_from_the_fermi_level": {"−1.5 to 0 eV": 1.39, "−0.3 to 0 eV": 0.45, "0 to 0.3 eV": 0.51, "0 to 1.5 eV": 0.61}, "shares_at_the_fermi_level_percent": {"Hf 5d": 42, "Fe 3d": 38, "the rest": 21}, "states_at_the_fermi_level_per_eV_per_atom_of_its_element": {"Hf 5d": 0.43, "Fe 3d": 0.47, "Zn 3d": 0.019}}, "ground_state": {"method": "r²SCAN", "program": "our DFT code", "energy_above_hull_meV_per_atom": 82, "magnetic_order": "antiferromagnetic"}, "notes_on_the_results": {"notes": ["Within 1.5 eV of the Fermi level the density of states, per eV and atom and averaged over about 0.1 eV, is highest (2.40) at −1.35 eV. It stays above half of that from −2.08 to −0.53 eV, which reaches beyond those 1.5 eV. Within 1.5 eV of the Fermi level it is lowest (0.43) at −0.20 eV."]}, "run_times": {"this_property": ["Our DFT code, r²SCAN single point with density of states (24 atoms, 144 k-points, 825-point k-mesh for the density of states, spin-polarised): 12 min on 16 vCPUs (Intel Xeon)."]}}